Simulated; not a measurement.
{"formula": "Ba2Sr3Ca6", "space_group": "Immm", "property": "relaxed structure and formation energy", "method": {"name": "r²SCAN", "program": "dft", "known_error": "On alloys and other crystals with few anions or none in our tests, it missed measured formation enthalpies by 0.05 eV per atom and volumes by 1.5% on average. Its competing phases and elements may have used any of our builds. Put on one zero, their energies agreed within 0.13 meV per atom in nine of ten, but about one magnetic run in fifty ended in another state."}, "notes": ["A learned potential took the relaxation's first steps, and DFT finished it. No distortion of lower symmetry was looked for, except any that an order of spins or orbitals brings, so the crystal may be unstable against one.", "The hull is built from a list of measured and predicted phases of these elements, in the same method. Most of those were relaxed by a learned potential and then loosely by DFT, which in a few left the potential's cell as it was.", "The states at the Fermi level are averaged over about 0.1 eV.", "A label such as Sr1 counts that element's sites, in the structure's order.", "The formation energy is relative to bcc Ba, fcc Sr (ferromagnetic in r²SCAN, unlike the real metal; the moments lower that metal by about 8 meV per Sr atom) and fcc Ca.", "Our list of phases has no other structure of this formula, so none was compared."], "caution": "Some of these results are doubtful; see the notes after them.", "values": {"formation_energy_eV_per_atom": 0.055, "energy_above_hull_meV_per_atom": 63, "cohesive_energy_eV_per_atom": 1.94, "band_gap_eV": 0.0, "states_at_fermi_level_per_eV_per_atom": 0.91, "unenhanced_sommerfeld_coefficient_mJ_per_K2_per_mol_of_atoms": 2.13, "density_g_per_cm3": 2.28, "volume_Å3_per_atom": 51.58, "magnetic_order": "antiferromagnetic", "kind_of_order_is_decided_in_this_method": true, "net_moment_μB_per_formula_unit": 0.0, "dimensions_of_bonding": 3, "is_polar": false, "nearest_neighbours_Å": {"Ca–Ca": 3.88, "Sr–Ca": 4.02, "Ba–Ba": 4.18}, "neighbours": {"Ba": "2 Ba at 4.18 Å, 6 Ca (4 at 4.19 and 2 at 4.30 Å) and 4 Sr (2 at 4.36 and 2 at 4.43 Å) [anticuboctahedron]", "Sr1": "4 Ca at 4.02 Å, 2 Sr at 4.18 Å and 4 Ba at 4.36 Å", "Sr2": "6 Ca (2 at 4.06 and 4 at 4.11 Å), 3 Sr (1 at 4.16 and 2 at 4.18 Å) and 2 Ba at 4.43 Å", "Ca1": "6 Ca (4 at 3.88 and 2 at 4.18 Å) and 4 Sr (2 at 4.02 and 2 at 4.06 Å)", "Ca2": "6 Ca (2 at 3.88, 2 at 3.90 and 2 at 4.18 Å), 2 Sr at 4.11 Å and 3 Ba (2 at 4.19 and 1 at 4.30 Å)"}, "lowest_mixture_of_other_formulas": [{"formula": "Ca", "share_of_atoms": 0.423}, {"formula": "Sr2Ca", "space_group": "P-3m1", "share_of_atoms": 0.367, "formation_energy_eV_per_atom": -0.01, "structure_is_from": "our own calculations"}, {"formula": "Ba13Sr2", "space_group": "P-1", "share_of_atoms": 0.21, "formation_energy_eV_per_atom": -0.022, "structure_is_from": "Alexandria"}], "energy_above_that_mixture_meV_per_atom": 63}, "structure": {"cell": {"a": 4.177, "b": 13.848, "c": 19.619}, "sites": [["Ba", "4i", 0, 0, 0.1951], ["Sr", "2b", 0, 0.5, 0.5], ["Sr", "4j", 0.5, 0, 0.3941], ["Ca", "4g", 0, 0.2481, 0], ["Ca", "8l", 0, 0.2406, 0.3336]], "relaxed_in": "r²SCAN", "before_relaxation": {"source": "a calculated one from the Alexandria database", "space_group": "Immm", "cell": {"a": 4.178, "b": 13.636, "c": 19.246}, "sites": [["Ba", "4i", 0, 0, 0.1946], ["Sr", "2b", 0, 0.5, 0.5], ["Sr", "4j", 0.5, 0, 0.3928], ["Ca", "4g", 0, 0.2473, 0], ["Ca", "8l", 0, 0.2432, 0.3341]]}}, "notes_on_the_results": {"notes": ["DFT often gives a metal weak moments that the real one lacks, so this one's may not be real."]}, "run_times": {"relaxation_and_ground_state": ["The learned potential PET-MAD, first guess at the structure, which DFT may not use (11 atoms): 14 s on 4 vCPUs (AMD EPYC).", "r²SCAN single point, 2 runs (11 atoms): 15 s (81 k-points, light settings) and 1.9 min (24 k-points, spin-polarised) on 4 vCPUs (AMD EPYC).", "r²SCAN single point, 10 runs (spin-polarised, light settings): from 17 s (11 atoms, 81 k-points) to 90 s (22 atoms, 40 k-points) on 16 vCPUs (AMD EPYC), summing to 8.2 min.", "r²SCAN relaxation, 6 runs (11 atoms, spin-polarised): from 90 s (81 k-points, 6 steps) to 6.5 min (160 k-points, 4 steps) on 16 vCPUs (AMD EPYC), summing to 18 min.", "r²SCAN single point with band energies (11 atoms, 160 k-points, bands at 101 k-points, spin-polarised): 2.8 min on 16 vCPUs (AMD EPYC).", "Together these used 7.9 vCPU-hours."]}}